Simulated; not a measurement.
{"formula": "Ba4CaMn2MoO12", "space_group": "R3m", "property": "band gap", "method": {"name": "HSE06, without phonons or spin–orbit coupling", "program": "dft", "known_error": "In our tests on 44 magnetic insulators of 3d metals, HSE06 missed the measured gap, mostly an edge of absorption, by 0.7 eV on average, and was usually too wide."}, "notes": ["Whether the gap is direct is judged in the zone of the magnetic cell, which is twice as large as the crystal's primitive cell and folds its bands.", "Excitations within a partly filled d shell can absorb light far below this gap.", "The remaining notes are on the crystal's structure and ground state.", "r²SCAN+U can choose the wrong magnetic order, or give one to a crystal that really has none."], "structure": {"cell": {"a": 5.85, "c": 29.124}, "sites": [["Ba", "3a", 0, 0, 0], ["Ba", "3a", 0, 0, 0.1431], ["Ba", "3a", 0, 0, 0.4052], ["Ba", "3a", 0, 0, 0.5727], ["Ca", "3a", 0, 0, 0.2801], ["Mn", "3a", 0, 0, 0.6873], ["Mn", "3a", 0, 0, 0.7736], ["Mo", "3a", 0, 0, 0.8651], ["O", "9b", 0.1469, 0.8531, 0.7344], ["O", "9b", 0.1581, 0.8419, 0.8947], ["O", "9b", 0.182, 0.818, 0.32], ["O", "9b", 0.1882, 0.8118, 0.4832]], "relaxed_in": "r²SCAN+U (U = 1.7 eV on Mn and 2.7 eV on Mo)", "starting_structure": "a calculated one from the Materials Project"}, "values": {"band_gap_eV": 3.34, "gap_type": "direct", "least_direct_gap_eV": 3.34, "sizes_of_the_largest_moments_within_atomic_spheres_μB": {"Mn": 2.57}}, "ground_state": {"method": "r²SCAN+U", "program": "dft", "energy_above_hull_meV_per_atom": 11, "band_gap_eV": 2.37, "magnetic_order": "antiferromagnetic"}, "run_times": {"this_property": ["HSE06 single point with band energies (40 atoms, 12 k-points, bands at 4 k-points, spin-polarised): 1.8 min on 32 vCPUs (AMD EPYC)."]}}